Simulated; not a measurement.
{"material": "amorphous Y₀.₇La₀.₃O₀.₉₁N₀.₃₉ on GaN", "family": "amorphous insulators on GaN and silicon carbide", "design": {"channel": "GaN", "host": "Y", "guest": "La", "share": 0.3, "nitrogen": 0.3}, "what": "one cell of amorphous Y₀.₇La₀.₃O₀.₉₁N₀.₃₉", "formula": "La13Y30N17O39", "method": "Quenched from the melt with the learned potential PET-MAD, which also gave the vibrations, and relaxed with its cell in r²SCAN (our DFT code). The gap with vibrations is from one snapshot, so its difference from the gap at rest is noisy. A gap is at Γ. It passes over one filled level for every 20 anions, and up to as many empty ones that are spread over fewer than ten atoms. The optical permittivity is from r²SCAN in VASP.", "check_against_measurements": {"summary": "Barriers for holes were compared with 18 photoemission values from three groups, mostly of simple oxides on GaN. A change of insulator within one group's values was 0.63 eV off, against 1.03 eV for predicting no change, but among the metal oxides alone it was hardly better than predicting no change. Barriers for electrons failed the same check (1.6 eV off, no better than no change), and oxynitrides, the interface's own dipole and the other properties are unchecked.", "properties": {"barrier for holes": {"bar": "missed, with an error in a change of 0.63 eV, where 0.5 was allowed and predicting no change gives 1.03", "least_change_taken_as_resolved": "0.65 eV"}}, "failed": {"barrier for electrons": "an error in a change of 1.63 eV, against a bar of 0.50 and 1.60 for predicting no change"}}, "known_limit": "Against 12 measured cases on GaN and SiC, ten of this method's conduction edges were within about 0.8 eV, as often high as low. MgO's was about 3 eV too low, and that of an oxide of Al and Ti 1.5 eV too high. So a change in the barrier for electrons between insulators was no better than predicting none.", "caveats": ["By our own rule, a cell is partly crystallised if its cations' strongest Bragg peak is over half a perfect crystal's. Glassy ones have 0.15 to 0.4 of it, and some lie between.", "The hybrid's gaps of these glasses can miss those of real films by about 2 eV either way. Silica's is 9.9 eV against a measured 8.9 (Afanas'ev and Stesmans, 2000), and MgO's barriers on GaN are 2.3 eV for holes and 0.1 for electrons, against a measured 1.2 and 2.8 (Supardan and colleagues, 2019)."], "quench_ps": 13.8, "partly_crystallised": true, "density_g_cm3": 5.298, "optical_permittivity_zz": 4.816, "gap_ev": {"r2scan": 2.462, "hse06": 3.177, "dielectric_dependent_pbe0": 3.597, "dielectric_dependent_pbe0_with_vibrations": 3.514}, "cations": {"La": {"anions_around": 5.385, "median_bond_angstrom": 2.47}, "Y": {"anions_around": 5.667, "median_bond_angstrom": 2.308}}, "largest_force_left_ev_angstrom": 0.04, "structure_from_learned_potential": {"lattice_angstrom": [[11.905, 0.0, 0.0], [0.0, 11.905, 0.0], [0.0, 0.0, 11.905]], "sites_fractional": [["O", 0.0715, 0.7735, 0.5438], ["La", 0.1441, 0.4191, 0.6651], ["Y", 0.2132, 0.3993, 0.9487], ["O", 0.0193, 0.7869, 0.7732], ["N", 0.7002, 0.3715, 0.8355], ["Y", 0.8972, 0.912, 0.8458], ["O", 0.4088, 0.8231, 0.6596], ["La", 0.5917, 0.7422, 0.5681], ["Y", 0.8691, 0.9327, 0.1283], ["N", 0.2412, 0.7558, 0.8839], ["Y", 0.3958, 0.7064, 0.3229], ["O", 0.3078, 0.2928, 0.8214], ["O", 0.0641, 0.228, 0.7454], ["O", 0.4965, 0.1306, 0.4621], ["N", 0.3644, 0.4984, 0.0078], ["Y", 0.0644, 0.6586, 0.9068], ["O", 0.6281, 0.6145, 0.7127], ["O", 0.0637, 0.0152, 0.8881], ["Y", 0.6808, 0.4447, 0.6625], ["O", 0.9888, 0.2761, 0.4902], ["O", 0.7621, 0.1631, 0.5417], ["Y", 0.6282, 0.2687, 0.4526], ["O", 0.1842, 0.7798, 0.342], ["O", 0.7657, 0.6831, 0.4751], ["Y", 0.7793, 0.8325, 0.3615], ["O", 0.8021, 0.4646, 0.1869], ["O", 0.2805, 0.7784, 0.1361], ["N", 0.835, 0.092, 0.7865], ["Y", 0.8505, 0.6418, 0.0676], ["Y", 0.9614, 0.1691, 0.9255], ["La", 0.909, 0.7071, 0.638], ["Y", 0.1061, 0.7088, 0.1805], ["N", 0.9215, 0.9427, 0.3152], ["O", 0.1375, 0.226, 0.9945], ["O", 0.0245, 0.5474, 0.5716], ["O", 0.6634, 0.9217, 0.4789], ["O", 0.1736, 0.012, 0.143], ["Y", 0.1413, 0.62, 0.4446], ["O", 0.4829, 0.3659, 0.3512], ["O", 0.5151, 0.6167, 0.4395], ["N", 0.7655, 0.8374, 0.7198], ["Y", 0.8825, 0.1302, 0.3838], ["La", 0.2239, 0.7478, 0.6916], ["O", 0.9081, 0.3302, 0.9995], ["Y", 0.6219, 0.774, 0.1094], ["Y", 0.5828, 0.0229, 0.319], ["La", 0.4006, 0.1771, 0.0626], ["O", 0.6878, 0.9143, 0.2122], ["Y", 0.3586, 0.2153, 0.3635], ["Y", 0.2059, 0.135, 0.8332], ["O", 0.7647, 0.7052, 0.2217], ["Y", 0.1257, 0.1794, 0.1737], ["O", 0.9633, 0.2412, 0.2417], ["N", 0.2818, 0.2806, 0.1944], ["Y", 0.9016, 0.2087, 0.6506], ["Y", 0.4032, 0.4645, 0.5036], ["O", 0.2623, 0.5762, 0.5931], ["N", 0.0361, 0.5658, 0.0772], ["N", 0.2322, 0.0454, 0.4055], ["N", 0.5518, 0.0773, 0.7401], ["Y", 0.6928, 0.7174, 0.8521], ["La", 0.5672, 0.4519, 0.9571], ["O", 0.8732, 0.3973, 0.6658], ["Y", 0.1671, 0.9057, 0.9929], ["N", 0.71, 0.1704, 0.3069], ["La", 0.3966, 0.9749, 0.5297], ["O", 0.2914, 0.5518, 0.3506], ["Y", 0.9785, 0.4274, 0.1835], ["La", 0.7558, 0.2564, 0.1423], ["Y", 0.3006, 0.9436, 0.2562], ["La", 0.6715, 0.1795, 0.8741], ["La", 0.3761, 0.4523, 0.2038], ["La", 0.6762, 0.5547, 0.3204], ["N", 0.2933, 0.3023, 0.5307], ["O", 0.0172, 0.5308, 0.3355], ["N", 0.5725, 0.2701, 0.0379], ["Y", 0.0712, 0.916, 0.426], ["La", 0.4441, 0.9316, 0.8238], ["O", 0.6738, 0.6114, 0.0111], ["N", 0.444, 0.8772, 0.3665], ["Y", 0.3689, 0.687, 0.0008], ["N", 0.5308, 0.3619, 0.6019], ["N", 0.0097, 0.8093, 0.0569], ["O", 0.9863, 0.0492, 0.5307], ["O", 0.2889, 0.074, 0.679], ["La", 0.1501, 0.1601, 0.5481], ["Y", 0.8908, 0.4375, 0.8522], ["O", 0.8683, 0.6206, 0.8713], ["O", 0.524, 0.7876, 0.944], ["O", 0.7761, 0.8259, 0.9921], ["Y", 0.4216, 0.2329, 0.6729], ["O", 0.7341, 0.4288, 0.46], ["O", 0.5045, 0.6484, 0.1883], ["Y", 0.9173, 0.4385, 0.4746], ["Y", 0.7092, 0.0106, 0.6434], ["O", 0.3219, 0.0286, 0.9389], ["N", 0.0959, 0.488, 0.8335], ["O", 0.8427, 0.0909, 0.0412], ["O", 0.4291, 0.0799, 0.2248]]}, "structure_after_r2scan": {"lattice_angstrom": [[11.528, -0.024, -0.028], [-0.024, 11.786, 0.263], [-0.028, 0.263, 12.313]], "sites_fractional": [["O", 0.0898, 0.7832, 0.5596], ["La", 0.1692, 0.4227, 0.6919], ["Y", 0.1694, 0.4173, 0.991], ["O", 0.0205, 0.7859, 0.7848], ["N", 0.6862, 0.3661, 0.8209], ["Y", 0.8949, 0.915, 0.8451], ["O", 0.414, 0.8181, 0.6627], ["La", 0.5962, 0.7386, 0.5708], ["Y", 0.8801, 0.9188, 0.1297], ["N", 0.2513, 0.763, 0.8934], ["Y", 0.4021, 0.7128, 0.3168], ["O", 0.3138, 0.2907, 0.7751], ["O", 0.0602, 0.2355, 0.7383], ["O", 0.4844, 0.1327, 0.4534], ["N", 0.3533, 0.492, 0.0124], ["Y", 0.0595, 0.6683, 0.9246], ["O", 0.6362, 0.6149, 0.7184], ["O", 0.0697, 0.0136, 0.8824], ["Y", 0.6705, 0.4467, 0.6549], ["O", 0.9732, 0.2933, 0.48], ["O", 0.7545, 0.1668, 0.5379], ["Y", 0.6227, 0.269, 0.4417], ["O", 0.1782, 0.7916, 0.3462], ["O", 0.7887, 0.6817, 0.4897], ["Y", 0.7793, 0.8213, 0.3586], ["O", 0.8234, 0.445, 0.2036], ["O", 0.2859, 0.7741, 0.1472], ["N", 0.8305, 0.0986, 0.7864], ["Y", 0.8544, 0.587, 0.0902], ["Y", 0.9655, 0.1709, 0.9069], ["La", 0.9153, 0.7101, 0.6467], ["Y", 0.1114, 0.7002, 0.1983], ["N", 0.9224, 0.9372, 0.3144], ["O", 0.148, 0.2261, 0.9779], ["O", 0.0363, 0.5541, 0.5852], ["O", 0.6695, 0.9163, 0.4765], ["O", 0.2022, 0.0261, 0.125], ["Y", 0.1514, 0.6335, 0.4616], ["O", 0.4922, 0.3836, 0.3338], ["O", 0.5245, 0.6221, 0.4335], ["N", 0.7648, 0.8369, 0.725], ["Y", 0.8747, 0.1334, 0.3858], ["La", 0.2283, 0.7369, 0.7092], ["O", 0.9016, 0.3275, 0.978], ["Y", 0.6353, 0.7677, 0.1044], ["Y", 0.5772, 0.0219, 0.3133], ["La", 0.3763, 0.1767, 0.0609], ["O", 0.6828, 0.9059, 0.2117], ["Y", 0.3358, 0.2138, 0.3522], ["Y", 0.2141, 0.1377, 0.8199], ["O", 0.7757, 0.6926, 0.2181], ["Y", 0.0882, 0.1627, 0.1471], ["O", 0.9554, 0.2377, 0.2476], ["N", 0.2187, 0.3044, 0.1994], ["Y", 0.8911, 0.2207, 0.6443], ["Y", 0.3995, 0.4646, 0.4891], ["O", 0.2804, 0.5752, 0.5936], ["N", 0.0654, 0.5386, 0.1015], ["N", 0.2206, 0.0522, 0.4038], ["N", 0.5483, 0.0686, 0.7194], ["Y", 0.6985, 0.7092, 0.8608], ["La", 0.5541, 0.4424, 0.9469], ["O", 0.8645, 0.4089, 0.6607], ["Y", 0.1772, 0.9081, 0.9946], ["N", 0.705, 0.1723, 0.3015], ["La", 0.3893, 0.971, 0.5277], ["O", 0.2853, 0.5643, 0.3458], ["Y", 0.0328, 0.4123, 0.2445], ["La", 0.7707, 0.2574, 0.1402], ["Y", 0.2868, 0.9457, 0.2643], ["La", 0.6526, 0.1793, 0.8594], ["La", 0.357, 0.4562, 0.2021], ["La", 0.6613, 0.5369, 0.3116], ["N", 0.2879, 0.3025, 0.5051], ["O", 0.0239, 0.5547, 0.351], ["N", 0.5644, 0.261, 0.0253], ["Y", 0.0672, 0.9218, 0.4362], ["La", 0.4512, 0.9232, 0.82], ["O", 0.676, 0.5933, 0.0216], ["N", 0.438, 0.8835, 0.3675], ["Y", 0.3731, 0.6835, 0.013], ["N", 0.5266, 0.3618, 0.5837], ["N", 0.0235, 0.8005, 0.0663], ["O", 0.9738, 0.052, 0.5323], ["O", 0.2768, 0.07, 0.666], ["La", 0.1388, 0.1727, 0.5445], ["Y", 0.8864, 0.4423, 0.8402], ["O", 0.8692, 0.6146, 0.895], ["O", 0.53, 0.7768, 0.9452], ["O", 0.7759, 0.8411, 0.9853], ["Y", 0.4223, 0.2215, 0.6454], ["O", 0.7285, 0.4319, 0.4566], ["O", 0.5047, 0.6491, 0.1857], ["Y", 0.9118, 0.4656, 0.4863], ["Y", 0.7106, 0.0075, 0.6358], ["O", 0.3366, 0.0356, 0.9284], ["N", 0.0905, 0.5009, 0.8417], ["O", 0.9128, 0.0906, 0.0661], ["O", 0.418, 0.0918, 0.2254]]}, "run_times": ["r²SCAN and HSE06 on the channel's crystal in our DFT code (4 atoms): 11 s on 16 vCPUs (Intel Xeon).", "melt, quench and vibrations of the glass with PET-MAD, 6 runs (99 atoms): 1,028 to 2,848 s each on 4 vCPUs (AMD EPYC, Intel Xeon).", "r²SCAN relaxation of the glass in our DFT code, 6 runs (99 atoms): 327 to 787 s each on 16 vCPUs (AMD EPYC, Intel Xeon).", "levels of the glass in our DFT code, once with HSE06 and twice with dielectric-dependent PBE0, 6 runs (99 atoms): 274 to 554 s each on 16 vCPUs (AMD EPYC, Intel Xeon).", "melt and quench of the insulator on the channel with PET-MAD, 10 runs (275 atoms): 1,090 to 7,419 s each on 16 vCPUs (AMD EPYC).", "r²SCAN relaxation of the stack in our DFT code, 10 runs (365 atoms): 474 to 1,886 s each on 16 vCPUs (AMD EPYC, Intel Xeon)."]}